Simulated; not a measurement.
{"formula": "SrNbP", "space_group": "P4/nmm", "property": "relaxed structure and formation energy", "method": {"name": "r²SCAN+rVV10", "program": "dft", "known_error": "On layered crystals in our tests, it missed measured formation enthalpies by 0.08 eV per atom and volumes by 1.9% on average. Its competing phases and elements may have used any of our builds. Put on one zero, their energies agreed within 0.13 meV per atom in nine of ten, but about one magnetic run in fifty ended in another state."}, "notes": ["A learned potential took the relaxation's first steps, and DFT finished it. No distortion of lower symmetry was looked for, except any that an order of spins or orbitals brings, so the crystal may be unstable against one.", "The hull is built from a list of measured and predicted phases of these elements, in the same method. Most of those were relaxed by a learned potential and then loosely by DFT, which in a few left the potential's cell as it was.", "In our tests the cohesive energies of 22 transition metals missed by 0.4 eV per atom on average, and a compound carries its elements' errors in proportion.", "The states at the Fermi level are averaged over about 0.1 eV.", "Our list of phases has no other structure of this formula, so none was compared."], "values": {"formation_energy_eV_per_atom": -0.935, "energy_above_hull_meV_per_atom": 101, "cohesive_energy_eV_per_atom": 5.02, "band_gap_eV": 0.0, "states_at_fermi_level_per_eV_per_atom": 0.24, "unenhanced_sommerfeld_coefficient_mJ_per_K2_per_mol_of_atoms": 0.58, "density_g_per_cm3": 4.5, "volume_Å3_per_atom": 26.0, "magnetic_order": "none", "dimensions_of_bonding": 2, "is_polar": false, "nearest_neighbours_Å": {"Nb–P": 2.61, "Sr–P": 3.1}, "neighbours": {"Sr": "4 P at 3.10 Å [SrP₄, all to one side, with angles of 78 and 127°]", "Nb": "4 P at 2.61 Å and 4 Nb at 2.77 Å [NbP₄ tetrahedron, angles 97 to 116°]", "P": "4 Nb at 2.61 Å and 4 Sr at 3.10 Å"}, "shortest_distances_of_other_pairs_Å": {"Sr–Nb": 3.69, "Sr–Sr": 3.92}, "lowest_mixture_of_other_formulas": [{"formula": "Sr5P3", "space_group": "P6_3/mcm", "share_of_atoms": 0.533, "formation_energy_eV_per_atom": -1.217, "structure_is_by_analogy": true}, {"formula": "Nb3P", "space_group": "P4_2/n", "share_of_atoms": 0.267, "formation_energy_eV_per_atom": -0.742, "structure_is_from": "the Materials Project"}, {"formula": "Nb2P", "space_group": "Pmma", "share_of_atoms": 0.2, "formation_energy_eV_per_atom": -0.949, "structure_is_from": "the Materials Project"}], "energy_above_that_mixture_meV_per_atom": 101}, "structure": {"origin_choice": 2, "cell": {"a": 3.921, "c": 10.147}, "sites": [["Sr", "2c", 0.25, 0.25, 0.3077], ["Nb", "2a", 0.75, 0.25, 0], ["P", "2c", 0.25, 0.25, 0.8297]], "relaxed_in": "r²SCAN+rVV10", "before_relaxation": {"source": "a calculated one from the Open Quantum Materials Database", "space_group": "P4/nmm", "origin_choice": 2, "cell": {"a": 3.949, "c": 9.966}, "sites": [["Sr", "2c", 0.25, 0.25, 0.3122], ["Nb", "2a", 0.75, 0.25, 0], ["P", "2c", 0.25, 0.25, 0.8268]]}}, "notes_on_the_results": {"notes": ["Through its 4 P, Sr shares edges with 4 Sr and 4 Nb, and corners with 4 Sr (Sr–P–Sr 127°) and 8 Nb. Through its 4 P, Nb shares edges with 4 Sr and 4 Nb, and corners with 8 Sr and 4 Nb (Nb–P–Nb 97°).", "The strongest bonds, judged by their lengths, form layers, and the shortest contact between those is Sr–Sr at 4.79 Å.", "The formation energy is relative to fcc Sr (ferromagnetic in r²SCAN+rVV10, unlike the real metal; the moments lower that metal by about 8 meV per Sr atom), bcc Nb and black P (measured enthalpies usually start from red P or else from white P, which lies higher).", "No lower state came from starting with parallel or opposed spins.", "It has no gap, as the valence and conduction bands overlap, by at least 0.51 eV."]}, "run_times": {"relaxation_and_ground_state": ["The learned potential PET-MAD, first guess at the structure, which DFT may not use (6 atoms): 14 s on 4 vCPUs (AMD EPYC).", "r²SCAN+rVV10 single point, 9 runs: from 5 s (6 atoms, 196 k-points, light settings) to 16 s (6 atoms, 196 k-points, spin-polarised, light settings) on 4 vCPUs, summing to 1.7 min.", "r²SCAN+rVV10 single point, 2 runs (12 atoms, spin-polarised, light settings): 5 s (100 k-points) and 9 s (128 k-points) on 16 vCPUs (AMD EPYC).", "r²SCAN+rVV10 relaxation (6 atoms, 256 k-points, 7 steps): 15 s on 4 vCPUs (Intel Xeon).", "r²SCAN+rVV10 relaxation (6 atoms, 588 k-points, 4 steps): 10 s on 16 vCPUs (AMD EPYC).", "r²SCAN+rVV10 single point with band energies, 2 runs (6 atoms, 294 k-points): 5 s (bands at 149 k-points) and 9 s (bands at 435 k-points) on 16 vCPUs (AMD EPYC).", "r²SCAN+rVV10 single point with band energies, 2 runs (6 atoms, 294 k-points, bands at 21 k-points): 6 to 10 s each on 4 vCPUs.", "Together these used 20 vCPU-minutes."]}}